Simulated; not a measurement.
{"formula": "In3Se2", "space_group": "Fdd2", "property": "band gap", "method": {"name": "HSE06, without phonons or spin–orbit coupling, but for the values that name the coupling", "program": "dft", "known_error": "In our tests HSE06 closed several narrow gaps, of up to 0.3 eV, and an optical one of 0.75 eV. A zero can also be false where the real crystal has a lower symmetry."}, "notes": ["The calculation keeps the crystal's symmetry, so it could miss a gap that needs orbitals or charges to order, or atoms to pair."], "caution": "The crystal's structure or ground state is in some doubt; see the notes after the results.", "values": {"band_gap_eV": 0.0, "band_gap_with_spin_orbit_eV": 0.0}, "structure": {"cell": {"a": 12.153, "b": 13.125, "c": 6.391}, "sites": [["In", "8a", 0, 0, 0], ["In", "16b", 0.0522, 0.1451, 0.4595], ["Se", "16b", 0.1034, 0.1922, 0.8751]], "relaxed_in": "r²SCAN+rVV10", "starting_structure": "a calculated one from the Alexandria database"}, "ground_state": {"method": "r²SCAN+rVV10", "program": "dft", "energy_above_hull_meV_per_atom": 99, "band_gap_eV": 0.0, "magnetic_order": "none"}, "notes_on_the_results": {"notes": ["When HSE06 is made self-consistent with spin–orbit coupling, there is still no gap.", "The remaining notes are on the crystal's structure and ground state.", "Another structure of this formula, one from Alexandria in space group R-3m, lies 57 meV per atom below the crystal."]}, "run_times": {"this_property": ["HSE06 single point with band energies (10 atoms, 81 k-points, bands at 10 k-points): 48 s on 16 vCPUs (AMD EPYC).", "r²SCAN+SOC single point with band energies (10 atoms, 108 k-points, with a search for the band edges over many further k-points): 25 s on 16 vCPUs (AMD EPYC).", "HSE06+SOC single point with band energies (10 atoms, 81 k-points, bands at 4 k-points): 5.2 min on 32 vCPUs (AMD EPYC).", "r²SCAN single point, 2 runs (10 atoms): 10 s (45 k-points) and 32 s (360 k-points) on 4 vCPUs (AMD EPYC).", "r²SCAN single point with band energies (10 atoms, 192 k-points, bands at 160 k-points): 21 s on 16 vCPUs (AMD EPYC).", "Together these used 3.3 vCPU-hours."]}}